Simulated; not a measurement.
{"formula": "RbSrRuO3", "space_group": "C2/m", "property": "band gap", "method": {"name": "HSE06, without phonons or spin–orbit coupling", "program": "dft", "known_error": "In our one test on a magnet of a 4d or 5d metal HSE06's gap was about 2 eV wider than the measured one, and in 44 magnetic insulators of 3d metals it missed by 0.7 eV on average."}, "notes": ["Whether the gap is direct is judged in the zone of the magnetic cell, which is twice as large as the crystal's primitive cell and folds its bands.", "The remaining notes are on the crystal's structure and ground state.", "r²SCAN can choose the wrong magnetic order, or give one to a crystal that really has none."], "caution": "The crystal's structure or ground state is in some doubt; see the notes after the results.", "structure": {"cell": {"a": 13.657, "b": 3.88, "c": 8.086, "beta": 105.87}, "sites": [["Rb", "4i", 0.1456, 0, 0.065], ["Sr", "4i", 0.1562, 0, 0.5792], ["Ru", "4i", 0.4946, 0, 0.7147], ["O", "4i", 0.0058, 0, 0.2893], ["O", "4i", 0.3449, 0, 0.6336], ["O", "4i", 0.3585, 0, 0.2217]], "relaxed_in": "r²SCAN", "starting_structure": "a calculated one from the Alexandria database"}, "values": {"band_gap_eV": 2.2, "gap_type": "indirect", "least_direct_gap_eV": 2.28}, "ground_state": {"method": "r²SCAN", "program": "dft", "energy_above_hull_meV_per_atom": 11, "band_gap_eV": 0.94, "magnetic_order": "antiferromagnetic"}, "notes_on_the_results": {"notes": ["The remaining notes are on the crystal's structure and ground state.", "The crystal's relaxation moved far from the starting structure.", "The ground state leaves out spin–orbit coupling, which is strong on Ru, and can change or remove the moments, and with them the order and any gap."]}, "run_times": {"this_property": ["HSE06 single point with band energies (24 atoms, 3×3×3 k-mesh, bands at 12 k-points, spin-polarised): 2.1 min on 16 vCPUs (Intel Xeon)."]}}